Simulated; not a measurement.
{"formula": "Rb2AuTaS4", "space_group": "Fddd", "property": "Mössbauer parameters", "of": {"nucleus": "197Au"}, "method": {"name": "r²SCAN+rVV10", "program": "dft", "known_error": "Those of linear gold(I) were 11 to 38% too small, and those of square-planar gold(III) up to 1.9 mm/s off, most of all where the measured one is near zero."}, "notes": ["Spin–orbit coupling is left out, which can move the gradients at and beside Au and Ta. In our tests it moved some heavy elements' by next to nothing, and Bi's in Bi₂Se₃ by over half.", "The remaining notes are on the crystal's structure and ground state.", "The gap in r²SCAN+rVV10 is typically 20 to 30% too narrow, by our tests."], "structure": {"origin_choice": 2, "cell": {"a": 5.78, "b": 13.448, "c": 23.487}, "sites": [["Rb", "16g", 0.125, 0.125, 0.3017], ["Au", "8a", 0.125, 0.125, 0.125], ["Ta", "8b", 0.125, 0.125, 0.625], ["S", "32h", 0.0962, 0.2727, 0.8185]], "relaxed_in": "r²SCAN+rVV10", "starting_structure": "a calculated one from the Alexandria database"}, "values": {"sites": {"Au": {"isomer_shift_mm_per_s": null, "quadrupole_splitting_mm_per_s": -1.65, "Vzz_1e21_V_per_m2": -15.4, "asymmetry": 0.21, "Vzz_axis": "along a"}}}, "ground_state": {"method": "r²SCAN+rVV10", "program": "dft", "energy_above_hull_meV_per_atom": 41, "magnetic_order": "none"}, "notes_on_the_results": {"notes": ["The parameters are for atoms at rest. Velocities are for the γ ray of 77.3 keV. The splitting has the sign of eQVzz, for the ground level's tabulated quadrupole moment Q of +547 mb (Stone, IAEA, INDC(NDS)-0833, 2021).", "At Au the isomer shift comes out as −1.10 mm/s.", "By Löwdin's projections in the DFT code, Au's d orbitals hold 9.67 electrons, and dxy + dx²−y² − (dxz + dyz)/2 − dz² is +0.06, with z along the axis of Vzz. These counts move charge from anions to cations, so they compare only between sites with like neighbours, and to about 0.03 electron. A positive imbalance makes Vzz more positive, but uneven p orbitals, which aren't counted, often outweigh it.", "The isomer shift is against a source in Pt, from the density at the nucleus by a straight line that is fitted to the measured shifts of 12 sites. It misses those by nearly a fifth of their range, so the shift isn't given as a value."]}, "run_times": {"this_property": ["r²SCAN+rVV10 single point with electric field gradients (16 atoms, 120 k-points): 34 s on 4 vCPUs (Intel Xeon).", "r²SCAN+rVV10 single point (16 atoms, 120 k-points): 18 s on 16 vCPUs (Intel Xeon).", "Together these used 7.1 vCPU-minutes."]}}